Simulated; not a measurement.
{"material": "OsAl", "space_group": "Pm-3m (221)", "method": "Plane-wave PAW DFT in our DFT code, on a perfect, fully ordered crystal, which may really be disordered, or stable only at another pressure or temperature. The main method, r²SCAN, relaxed it at 0 K within its space group, and searched its primitive cell for a lower electronic or magnetic state. Its Fermi surface is in r²SCAN, PBEsol, LAK (the meta-GGA of Lebeda, Aschebrock and Kümmel), HSE06 and r²SCAN with spin–orbit coupling, all from that structure and any moments, with no further search. Spin–orbit coupling is left out unless it's named. The interpolated bands were cut into sheets at a row of energies, for a thermal mean at 295 K, and Chambers's formula was summed over the electrons' semiclassical orbits on them, without magnetic breakdown. Except in any section on phonons, the scattering isn't calculated. Every state is assumed to have either the same mean free path λ or the same relaxation time, whose size then cancels from the weak-field Hall coefficient.", "definitions": "The Hall tensor R is that of E = (R B) × J, and is negative for electrons. Its mean is a third of its trace. The Hall density is 1/|eR|, from that mean, and counts the carriers only for a single round pocket. ρλ is the resistivity times an equal path, and its mean is that of the mean conductivity. The Hall mobility is the size of the mean R over the mean resistivity, so in an anisotropic metal it mixes directions. It's left out where the anisotropy is extreme, or puts it above the mobility for every choice of axes. The ballistic conductance is per area of the named plane. x lies along a, y in the plane of a and b, and z at right angles to both.", "tests": "Our tests, as shares of a Hall tensor's largest component (or of 0.5e-10 m³/C, if that is more), for assumed scattering: in the main method, finer meshes and sheets moved about 4,000 metals' tensors at 0 K by a median 0.3%, about one in 100 by over 10%, and the worst by 56%. Our own sum over the triangles stands in for the orbits where the usual sheets failed, where ρλ differs over tenfold between directions, or where the tensors at 0 and 295 K lie very far apart. In PBEsol, VASP with BoltzTraP2 repeated 131 cells of up to 8 atoms within a median 2.5% for equal paths and 5% for equal times, though a tenth were over about 20% off, and the worst 73%. The finer settings moved the mean transverse magnetoresistance at 100 T nm by a median 0.3% of itself and up to 20%, where it's over 0.001%. HSE06's k-mesh is twice as coarse as the others', and neither it nor the phonons' meshes were tested.", "lab_check": "Our Hall coefficients missed their lab check, which was fixed beforehand for equal paths. In 15 nonmagnetic compounds at room temperature, two of them silicides and none an aluminide, the main method's differed from the measured ones by a median 59%, with one sign wrong, and 5 of 14 elements' signs were wrong too. For equal times the compounds' differed by 57%, with no sign wrong. With the phonons' own scattering they differed by 39%, with no sign wrong, in the 14 that gave a value. Most of the measurements are of films or were read off figures, and three doubtful ones were left out. Other studies of three of our worst misses, which we looked for only afterwards, differ from those used by up to tenfold and lie nearer to ours, so these figures may overstate our errors up to twofold.", "series": ["The Al–Os system: Hall coefficients", "Crystals in Pm-3m with 1 Os and 1 X in the primitive cell: Hall coefficients", "Crystals in Pm-3m with 1 Al and 1 X in the primitive cell: Hall coefficients"], "doubts": ["Some of these results are doubtful; see the notes after them."], "with_the_phonons'_scattering": {"method": "The linearised Boltzmann equation was solved at 295 K, at each functional's own 0 K lattice and without spin–orbit coupling, with harmonic phonons and their couplings from density-functional perturbation theory. It leaves out thermal expansion, anharmonicity, defects and all other scattering. The mean free path is ρλ over the resistivity, averaged over three axes.", "by_method": {"r²SCAN": {"Hall_coefficient_1e-10_m3_C": 1.22, "resistivity_uohm_cm": 6.47, "mean_free_path_nm": 8.63, "Hall_mobility_cm2_V_s": 19.0, "cell_lengths_A": [2.998, 2.998, 2.998]}, "PBEsol": {"Hall_coefficient_1e-10_m3_C": 1.18, "resistivity_uohm_cm": 6.19, "mean_free_path_nm": 8.91, "Hall_mobility_cm2_V_s": 19.0, "cell_lengths_A": [2.993, 2.993, 2.993]}, "RPBE": {"Hall_coefficient_1e-10_m3_C": 1.25, "resistivity_uohm_cm": 7.0, "mean_free_path_nm": 8.13, "Hall_mobility_cm2_V_s": 18.0, "cell_lengths_A": [3.033, 3.033, 3.033]}}, "the_resistivity's_lab_check": "This method missed its lab check. At room temperature the main method differed from the measured phonon-limited resistivities of 10 compounds by a factor of 1.6 on average (7 too low). Studies of one compound can differ by 70%. It differed from 16 less certain values, most of which include defects' resistance, by a factor of 1.9 on average (15 too low)."}, "Hall_coefficient_at_295_K_for_assumed_scattering_1e-10_m3_C": {"r²SCAN": {"equal_mean_free_paths": 1.32, "equal_relaxation_times": 1.53}, "PBEsol": {"equal_mean_free_paths": 1.3, "equal_relaxation_times": 1.49}, "LAK": {"equal_mean_free_paths": 1.34, "equal_relaxation_times": 1.57}, "HSE06": {"equal_mean_free_paths": 1.36, "equal_relaxation_times": 1.53}, "r²SCAN with spin–orbit coupling": {"equal_mean_free_paths": 1.37, "equal_relaxation_times": 1.46}}, "its_mean_for_equal_paths": {"sign": "All 5 methods with a value have it positive, though they share that assumption.", "range_across_methods_1e-10_m3_C": 0.07, "as_percent_of_their_mean_size": 5.2}, "from_that_mean": {"r²SCAN": {"sign": "as of holes", "Hall_density_1e22_per_cm3": 4.72, "Hall_density_per_atom": 0.636, "Hall_mobility_for_each_nm_of_path_cm2_V_s": 2.37}, "PBEsol": {"sign": "as of holes", "Hall_density_1e22_per_cm3": 4.8, "Hall_density_per_atom": 0.647, "Hall_mobility_for_each_nm_of_path_cm2_V_s": 2.35}, "LAK": {"sign": "as of holes", "Hall_density_1e22_per_cm3": 4.66, "Hall_density_per_atom": 0.628, "Hall_mobility_for_each_nm_of_path_cm2_V_s": 2.37}, "HSE06": {"sign": "as of holes", "Hall_density_1e22_per_cm3": 4.59, "Hall_density_per_atom": 0.619, "Hall_mobility_for_each_nm_of_path_cm2_V_s": 2.41}, "r²SCAN with spin–orbit coupling": {"sign": "as of holes", "Hall_density_1e22_per_cm3": 4.54, "Hall_density_per_atom": 0.612, "Hall_mobility_for_each_nm_of_path_cm2_V_s": 2.25}}, "by_band_in_r²SCAN_for_equal_paths": {"about": "The bands near the Fermi level, upwards in energy, but for those with next to no part. Two that a screw axis sticks together on a face of the zone count as one.", "bands": [{"percent_of_the_conductivity": 9.2, "part_of_the_mean_Hall_coefficient_1e-10_m3_C": 0.246}, {"percent_of_the_conductivity": 24.4, "part_of_the_mean_Hall_coefficient_1e-10_m3_C": 0.427}, {"percent_of_the_conductivity": 66.4, "part_of_the_mean_Hall_coefficient_1e-10_m3_C": 0.65}]}, "magnetoresistance": {"about": "The rise of the resistivity in a field, in % and to no finer than 0.001, for equal paths. It depends only on the field times the path. A mean is over fields and currents along x, y and z. These values have no lab check.", "transverse_mean": {"r²SCAN": {"100 T nm": 0.49, "1000 T nm": 14.0}, "PBEsol": {"100 T nm": 0.57, "1000 T nm": 15.0}, "LAK": {"100 T nm": 0.41, "1000 T nm": 14.0}, "HSE06": {"100 T nm": 0.44, "1000 T nm": 13.0}, "r²SCAN with spin–orbit coupling": {"100 T nm": 0.22, "1000 T nm": 12.0}}, "longitudinal_mean": {"r²SCAN": {"100 T nm": 0.11, "1000 T nm": 2.6}, "PBEsol": {"100 T nm": 0.12, "1000 T nm": 2.8}, "LAK": {"100 T nm": 0.1, "1000 T nm": 2.5}, "HSE06": {"100 T nm": 0.1, "1000 T nm": 2.4}, "r²SCAN with spin–orbit coupling": {"100 T nm": 0.035, "1000 T nm": 1.4}}}, "Fermi_surface": {"r²SCAN": {"rho_lambda_1e-16_ohm_m2": 5.58, "mean_speed_1e5_m_s": 8.43, "ballistic_conductance_1e15_S_m2": {"(001)": 1.26, "(110)": 1.36, "(111)": 1.38}}, "PBEsol": {"rho_lambda_1e-16_ohm_m2": 5.53, "mean_speed_1e5_m_s": 8.23, "ballistic_conductance_1e15_S_m2": {"(001)": 1.26, "(110)": 1.37, "(111)": 1.39}}, "LAK": {"rho_lambda_1e-16_ohm_m2": 5.66, "mean_speed_1e5_m_s": 8.34, "ballistic_conductance_1e15_S_m2": {"(001)": 1.25, "(110)": 1.34, "(111)": 1.36}}, "HSE06": {"rho_lambda_1e-16_ohm_m2": 5.63, "mean_speed_1e5_m_s": 9.37, "ballistic_conductance_1e15_S_m2": {"(001)": 1.25, "(110)": 1.35, "(111)": 1.37}}, "r²SCAN with spin–orbit coupling": {"rho_lambda_1e-16_ohm_m2": 6.09, "mean_speed_1e5_m_s": 7.8, "ballistic_conductance_1e15_S_m2": {"(001)": 1.2, "(110)": 1.24, "(111)": 1.24}}}, "at_0_K": {"Hall_coefficient_1e-10_m3_C": {"r²SCAN": {"equal_mean_free_paths": 1.32, "equal_relaxation_times": 1.53}}, "largest_change_of_a_component_with_finer_meshes_and_sheets_in_r²SCAN": {"equal_mean_free_paths": {"1e-10_m3_C": 0.001, "percent_of_the_largest_component": 0.1}, "equal_relaxation_times": {"1e-10_m3_C": 0.003, "percent_of_the_largest_component": 0.2}}}, "copper_calculated_likewise": {"Hall_coefficient_at_295_K_1e-10_m3_C": {"with_the_phonons'_scattering": {"r²SCAN": -0.399, "PBEsol": -0.389, "RPBE": -0.477}, "equal_mean_free_paths": {"r²SCAN": -0.357, "PBEsol": -0.358, "LAK": -0.35, "HSE06": -0.375}, "equal_relaxation_times": {"r²SCAN": -0.452, "PBEsol": -0.453, "LAK": -0.444, "HSE06": -0.472}}, "transverse_magnetoresistance_at_100_T_nm_percent": {"r²SCAN": 0.027, "PBEsol": 0.027, "LAK": 0.027, "HSE06": 0.028}}, "structure_in_r²SCAN": {"conventional_cell": {"lengths_A": [2.9976, 2.9976, 2.9976], "angles_deg": [90.0, 90.0, 90.0]}, "primitive_vectors_A": [[2.9976, 0.0, 0.0], [0.0, 2.9976, 0.0], [0.0, 0.0, 2.9976]], "fractional_sites": [["Al", 0.0, 0.0, 0.0], ["Os", 0.5, 0.5, 0.5]]}, "notes_on_the_results": {"doubts": ["In HSE06 the program warned of a possible lower state, with a gap or unpaired spins, though true metals can get that warning too. None was searched for."]}, "run_times": ["r²SCAN relaxation of the crystal, with a search for lower electronic states, in our DFT code (2 atoms): 17 s on 16 vCPUs (AMD EPYC).", "r²SCAN Fermi sheets at 295 K, with their orbits in a magnetic field, in our DFT code (2 atoms): 130 s on 16 vCPUs (Intel Xeon).", "r²SCAN Fermi sheets at 0 K, with their orbits in a magnetic field, in our DFT code, 2 runs (2 atoms): 15 to 31 s each on 16 vCPUs (AMD EPYC 9755, Intel Xeon).", "PBEsol Fermi sheets at 295 K, with their orbits in a magnetic field, in our DFT code (2 atoms): 46 s on 16 vCPUs (AMD EPYC).", "LAK Fermi sheets at 295 K, with their orbits in a magnetic field, in our DFT code (2 atoms): 85 s on 16 vCPUs (Intel Xeon).", "HSE06 Fermi sheets at 295 K, with their orbits in a magnetic field, in our DFT code (2 atoms): 34 s on 16 vCPUs (AMD EPYC).", "r²SCAN with spin–orbit coupling Fermi sheets at 295 K, with their orbits in a magnetic field, in our DFT code (2 atoms): 48 s on 16 vCPUs (Intel Xeon).", "r²SCAN phonons and their Hall coefficient, in our DFT code (2 atoms): 185 s on 32 vCPUs (Intel Xeon).", "PBEsol relaxation of the crystal, with a search for lower electronic states, in our DFT code (2 atoms): 12 s on 32 vCPUs (AMD EPYC).", "PBEsol phonons and their Hall coefficient, in our DFT code (2 atoms): 134 s on 32 vCPUs (Intel Xeon).", "RPBE relaxation of the crystal, with a search for lower electronic states, in our DFT code (2 atoms): 13 s on 32 vCPUs (AMD EPYC).", "RPBE phonons and their Hall coefficient, in our DFT code (2 atoms): 140 s on 32 vCPUs (Intel Xeon)."]}